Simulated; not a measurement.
{"formula": "Ni5Rh2Zn", "space_group": "Fmmm", "property": "Bader charges", "method": {"name": "r²SCAN, with Bader's analysis of the density", "program": "our DFT code", "known_error": "In our tests on over 100 crystals, our DFT code's and VASP's mean charges of an element differed by 0.01 e in the median, and by about 0.3 e at most, in perchlorates, where our DFT code's match a calculation with all the electrons."}, "notes": ["A Bader charge is not an oxidation state: in a salt it's usually smaller, and in an alloy it also counts how the atoms share the space.", "Our own script averages the atoms' charges, and gives any maximum of the density on a bond between two like atoms of a non-metal or metalloid to those atoms.", "Electrons between the atoms, as in an electride, count as an atom's unless the density has a maximum there.", "The remaining notes are on the crystal's structure and ground state.", "r²SCAN can give a metal moments that are too large, or that the real one lacks, and can choose the wrong order."], "caution": "The crystal's structure or ground state is in some doubt; see the notes after the results.", "values": {"mean_charges_e": {"Ni": 0.04, "Rh": -0.28, "Zn": 0.35}, "mean_basin_volumes_Å3": {"Ni": 10.9, "Rh": 14.4, "Zn": 10.7}}, "structure": {"cell": {"a": 5.157, "b": 7.193, "c": 10.162}, "sites": [["Ni", "4a", 0, 0, 0], ["Ni", "16j", 0.25, 0.25, 0.1232], ["Rh", "8i", 0, 0, 0.2447], ["Zn", "4b", 0, 0, 0.5]], "relaxed_in": "r²SCAN", "starting_structure": "a calculated one from the Alexandria database"}, "ground_state": {"method": "r²SCAN", "program": "our DFT code", "energy_above_hull_meV_per_atom": 60, "magnetic_order": "ferromagnetic"}, "notes_on_the_results": {"notes": ["The remaining notes are on the crystal's structure and ground state.", "The ground state leaves out spin–orbit coupling, which is strong on Rh, and can change or remove the moments, and with them the order and any gap."]}, "run_times": {"this_property": ["Our DFT code, r²SCAN single point with Bader charges (8 atoms, 1,024 k-points, spin-polarised): 33 s on 16 vCPUs (AMD EPYC)."]}}